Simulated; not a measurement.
{"material": "amorphous In₄₉Ga₂₂Zn₂₂Sn₇ oxide", "family": "amorphous oxide semiconductors", "design": {"base": "In", "second": "Sn", "second_percent": 7, "third": "Zn", "third_percent": 22, "fourth": "Ga", "fourth_percent": 22}, "nominal_atomic_percent": {"Ga": 9.07, "In": 20.21, "O": 58.76, "Sn": 2.89, "Zn": 9.07}, "method": "One cell of this glass, which learned potentials quenched from the melt and DFT then relaxed. One cell's values scatter about the glass's. Springs kept the hot anions from pairing. So fast a quench leaves more disorder than a real glass has, and the composition may really crystallise or unmix. VASP then calculated the cells in r²SCAN+rVV10 at one k-point, without spin. A cell counts as relaxed if no force is over 0.15 eV/Å. A learned potential proposes how the ions follow a strain or a field, and directions in which it slides are pinned. That can leave one cell's modulus a fifth too high. The moduli are Voigt's averages, an upper bound. Neighbours are counted within 1.32 times the cation's usual distance to its three nearest anions, and their means are over the cations. The mean bond length averages each kind of bond's median. The formation energy is from the elements' crystals and molecules, whose runs had their own cutoff and k-meshes, with no correction. The electrons' responses are plain r²SCAN's. ε∞ is from our DFT code, by perturbation theory on a 3×3×3 mesh, with the cells as VASP had relaxed them. The ions' part of κ is VASP's, with Born charges from a finite field at one k-point. The spectrum is VASP's, of independent electrons on a 3×3×3 mesh, with the empty bands raised by HSE06's shift. Tauc's line is fitted where α is 30,000 to 200,000 per cm, and no gap is given where it ends well below the cells' lowest transitions. The index is at 633 nm, from our DFT code's ε∞, with that spectrum's dispersion.", "check_against_measurements": {"summary": "Against measurements on dense films and bulk glasses of oxides and oxynitrides, this method's mean error, and its root-mean-square error in a change, were: density 1% low and 5% (45 cases); Young's modulus 18% low and 21% (29 cases); index 1% high and 3% (34 cases); dielectric constant κ 3% low and 37% (76 cases); Tauc gap 13% low and 23% (31 cases, and 1 with no value). Over amorphous materials of all sorts, they were 1% high and 2% for 50 bond lengths, and 1% high and 13% for 53 coordination numbers. No formation energy or thermal conductivity was compared. Those cases had ε∞ from VASP's finite field at one k-point, so the index and κ with our DFT code's ε∞ haven't been compared with measurements.", "properties": {"density": {"bar": "met", "least_change_taken_as_resolved": "12%"}, "Young's modulus": {"bar": "missed, with an error in a change of 21% (23% among films), against a bar of 11% and 64% for predicting no change", "least_change_taken_as_resolved": "26%"}, "refractive index": {"bar": "missed, with an error in a change of 4.1% among films, against a bar of 3.5% and 19% for predicting no change", "least_change_taken_as_resolved": "7%"}, "dielectric constant κ": {"bar": "missed, with an error in a change of 37% (45% among films), against a bar of 15% and 90% for predicting no change", "least_change_taken_as_resolved": "57%"}, "mean bond length": {"bar": "missed, with an error in a change of 2.7% among films, against a bar of 2% and 22% for predicting no change", "least_change_taken_as_resolved": "4%"}, "mean coordination number": {"bar": "missed, with an error in a change of 13% (15% among films), against a bar of 10% and 69% for predicting no change", "least_change_taken_as_resolved": "17%"}}}, "atoms_in_the_cell": {"Ga": 9, "In": 21, "O": 60, "Sn": 3, "Zn": 9}, "density_g_per_cm3": 6.306, "youngs_modulus_gpa": 119.457, "mean_coordination": 5.238, "mean_bond_length_angstrom": 2.076, "formation_energy_ev_per_atom": -1.798, "static_dielectric_constant": 14.165, "refractive_index": 2.105, "bulk_modulus_gpa": 102.089, "shear_modulus_gpa": 45.769, "electronic_dielectric_constant": 4.209, "hse06_gap_between_levels_at_gamma_ev": 2.514, "failures": [], "structure_from_the_learned_potential": {"cubic_cell_side_angstrom": 10.95, "positions_angstrom": {"Ga": [[8.934, 3.701, 6.238], [9.352, 6.46, 8.009], [0.192, 1.303, 6.895], [5.015, 5.171, 10.147], [8.225, 9.548, 8.947], [5.976, 6.397, 7.645], [7.441, 4.448, 3.021], [6.066, 9.932, 0.834], [3.62, 4.063, 7.619]], "In": [[3.59, 7.621, 0.875], [9.401, 6.646, 2.698], [6.028, 3.273, 5.76], [0.531, 1.187, 2.082], [7.998, 8.318, 5.868], [5.246, 9.475, 8.817], [1.198, 8.093, 2.899], [0.607, 4.215, 8.367], [4.474, 4.361, 2.415], [0.398, 8.883, 7.71], [7.93, 6.943, 10.622], [2.889, 2.514, 4.624], [0.726, 6.218, 5.996], [3.802, 8.592, 5.731], [2.19, 10.092, 10.45], [9.989, 4.233, 0.601], [5.705, 1.589, 2.469], [8.642, 1.164, 4.739], [4.911, 1.978, 10.21], [10.344, 0.884, 9.985], [0.818, 6.593, 10.589]], "O": [[7.674, 6.561, 7.048], [5.974, 3.669, 9.79], [0.101, 2.198, 8.457], [7.377, 6.484, 1.605], [10.914, 10.496, 6.445], [7.835, 1.03, 2.801], [3.878, 2.697, 0.988], [10.17, 8.59, 2.53], [9.155, 8.001, 9.197], [4.678, 7.796, 7.598], [2.155, 9.429, 1.527], [0.633, 3.289, 1.792], [9.03, 2.668, 10.58], [6.649, 3.341, 1.78], [8.702, 0.341, 8.784], [9.219, 4.548, 2.563], [5.8, 8.404, 4.973], [10.09, 4.941, 6.866], [1.755, 6.531, 1.583], [7.666, 3.045, 7.418], [2.754, 4.327, 3.655], [8.848, 5.281, 9.455], [6.766, 1.162, 5.709], [8.039, 7.12, 4.15], [4.134, 2.627, 6.42], [0.925, 4.395, 10.397], [4.46, 9.477, 10.923], [9.978, 6.387, 0.644], [6.935, 9.152, 10.236], [4.393, 5.674, 0.806], [7.832, 3.637, 4.735], [3.507, 5.291, 9.033], [0.388, 6.328, 3.943], [0.351, 9.972, 9.434], [6.121, 6.505, 9.516], [0.395, 6.455, 8.526], [1.344, 1.089, 0.112], [10.034, 2.275, 5.768], [1.949, 4.548, 6.794], [10.053, 7.68, 6.558], [4.444, 7.94, 2.681], [3.268, 2.466, 8.834], [4.908, 2.777, 3.932], [5.919, 5.417, 3.579], [7.233, 9.13, 2.022], [2.401, 7.862, 10.063], [5.187, 4.916, 6.885], [4.296, 10.601, 5.997], [6.254, 0.82, 0.488], [8.154, 10.012, 4.59], [7.1, 9.523, 7.46], [3.139, 10.249, 8.55], [5.148, 10.649, 2.935], [2.171, 0.929, 3.416], [1.927, 1.324, 6.187], [5.45, 0.713, 8.537], [2.254, 9.174, 4.338], [9.679, 0.302, 1.024], [2.052, 7.746, 6.753], [10.41, 0.292, 3.656]], "Sn": [[3.605, 0.913, 7.429], [6.292, 7.424, 3.16], [8.907, 10.132, 2.632]], "Zn": [[1.222, 4.926, 2.74], [8.03, 1.762, 0.972], [1.088, 10.724, 4.814], [7.225, 0.937, 7.61], [5.98, 10.467, 4.831], [2.077, 2.977, 0.261], [7.829, 3.667, 9.247], [3.312, 10.237, 2.901], [2.963, 7.036, 8.371]]}}, "structure_relaxed_by_dft": {"cubic_cell_side_angstrom": 10.919, "positions_angstrom": {"Ga": [[8.909, 3.708, 6.203], [9.332, 6.44, 7.991], [0.177, 1.298, 6.879], [5.002, 5.146, 10.127], [8.204, 9.528, 8.945], [5.964, 6.381, 7.626], [7.422, 4.463, 2.969], [6.02, 9.908, 0.901], [3.616, 4.04, 7.596]], "In": [[3.569, 7.599, 0.874], [9.394, 6.629, 2.713], [6.01, 3.275, 5.719], [0.543, 1.175, 2.074], [7.991, 8.304, 5.859], [5.239, 9.432, 8.818], [1.203, 8.068, 2.894], [0.624, 4.201, 8.346], [4.432, 4.366, 2.433], [0.406, 8.848, 7.701], [7.904, 6.938, 10.619], [2.857, 2.523, 4.633], [0.728, 6.197, 5.972], [3.792, 8.569, 5.721], [2.192, 10.07, 10.417], [9.956, 4.232, 0.581], [5.656, 1.607, 2.424], [8.608, 1.194, 4.703], [4.893, 1.956, 10.169], [10.312, 0.881, 9.964], [0.802, 6.598, 10.561]], "O": [[7.664, 6.531, 7.026], [5.947, 3.643, 9.726], [0.095, 2.197, 8.444], [7.346, 6.409, 1.631], [10.873, 10.454, 6.438], [7.787, 1.022, 2.779], [3.876, 2.692, 0.988], [10.15, 8.573, 2.527], [9.144, 7.977, 9.181], [4.668, 7.778, 7.582], [2.138, 9.413, 1.523], [0.627, 3.266, 1.781], [9.014, 2.656, 10.539], [6.629, 3.347, 1.738], [8.675, 0.355, 8.755], [9.221, 4.528, 2.55], [5.784, 8.378, 4.964], [10.074, 4.93, 6.853], [1.749, 6.505, 1.578], [7.636, 3.044, 7.378], [2.727, 4.346, 3.686], [8.83, 5.261, 9.454], [6.736, 1.168, 5.672], [8.027, 7.082, 4.163], [4.136, 2.608, 6.405], [0.922, 4.401, 10.372], [4.432, 9.459, 10.896], [9.939, 6.404, 0.651], [6.927, 9.114, 10.252], [4.393, 5.664, 0.823], [7.82, 3.621, 4.689], [3.483, 5.263, 9.022], [0.376, 6.311, 3.929], [0.341, 9.932, 9.429], [6.107, 6.494, 9.503], [0.41, 6.446, 8.496], [1.353, 1.089, 0.104], [10.021, 2.284, 5.733], [1.951, 4.519, 6.754], [10.03, 7.666, 6.53], [4.428, 7.912, 2.679], [3.246, 2.443, 8.815], [4.87, 2.761, 3.912], [5.884, 5.389, 3.607], [7.232, 9.057, 2.033], [2.393, 7.846, 10.028], [5.17, 4.909, 6.851], [4.272, 10.583, 5.93], [6.241, 0.82, 0.466], [8.137, 9.994, 4.582], [7.076, 9.482, 7.453], [3.116, 10.197, 8.503], [5.149, 10.595, 2.833], [2.178, 0.935, 3.411], [1.917, 1.317, 6.178], [5.429, 0.69, 8.505], [2.251, 9.149, 4.327], [9.65, 0.284, 1.013], [2.052, 7.717, 6.722], [10.383, 0.303, 3.647]], "Sn": [[3.598, 0.895, 7.396], [6.274, 7.387, 3.173], [8.886, 10.105, 2.624]], "Zn": [[1.189, 4.894, 2.737], [8.002, 1.768, 0.962], [1.085, 10.69, 4.806], [7.203, 0.93, 7.57], [5.976, 10.436, 4.795], [2.077, 2.977, 0.252], [7.809, 3.648, 9.212], [3.302, 10.219, 2.903], [2.955, 7.008, 8.344]]}}, "run_times": ["r²SCAN response to a field in our DFT code, 4 runs (97 to 102 atoms): 27 to 33 s each on one H100."]}